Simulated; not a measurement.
{"formula": "NaH2PO4·2H2O", "space_group": "P2_12_12_1", "property": "relaxed structure and formation energy", "method": {"name": "r²SCAN", "program": "dft", "known_error": "On oxides and halides in our tests, it missed measured formation enthalpies by 0.07 eV per atom and volumes by 1% on average. Its competing phases and elements may have used any of our builds. Put on one zero, their energies agreed within 0.13 meV per atom in nine of ten, but about one magnetic run in fifty ended in another state."}, "notes": ["The hull is built from a list of measured and predicted phases of these elements, in the same method. Most of those were relaxed by a learned potential and then loosely by DFT, which in a few left the potential's cell as it was.", "The formation energy leaves out zero-point energy, which matters with so much hydrogen.", "A label such as H1 counts that element's sites, in the structure's order.", "The formation energy is relative to bcc Na, H₂ molecules, black P (measured enthalpies usually start from red P or else from white P, which lies higher) and O₂ molecules.", "Our list of phases has no other structure of this formula, so none was compared.", "The gap in r²SCAN is typically 20 to 30% too narrow, by our tests."], "values": {"formation_energy_eV_per_atom": -1.547, "energy_above_hull_meV_per_atom": 0, "cohesive_energy_eV_per_atom": 4.08, "band_gap_eV": 6.02, "gap_is_direct": true, "least_direct_gap_eV": 6.02, "density_g_per_cm3": 1.96, "volume_Å3_per_atom": 9.45, "magnetic_order": "none", "dimensions_of_bonding": 3, "is_polar": false, "nearest_neighbours_Å": {"H–O": 0.97, "P–O": 1.5, "Na–O": 2.31}, "neighbours": {"Na": "6 O at 2.31 to 2.49 Å [NaO₆ octahedron, angles 80 to 109°]", "H1, H3 and H5": "1 O at 0.98 Å, facing 1 O at 1.78 to 1.88 Å (O–H···O 170 to 175°)", "H2 and H6": "1 O at 1.02 Å, facing 1 O at 1.52 to 1.53 Å (O–H···O 173 to 176°)", "H4": "1 O at 0.97 Å, facing 1 O at 2.14 Å (O–H···O 152°)", "P": "4 O at 1.50 to 1.59 Å", "O1": "2 H at 0.98 Å (105° apart) and 2 Na at 2.35 and 2.44 Å (Na–O–Na 125°)", "O2": "2 H at 0.97 and 0.98 Å (105° apart) and 1 Na at 2.44 Å", "O3": "1 P at 1.50 Å and 1 Na at 2.31 Å", "O4 and O5": "1 H at 1.02 Å, 1 P at 1.57 to 1.59 Å and 1 Na at 2.42 to 2.49 Å", "O6": "1 H at 1.52 Å (bonded to another atom) and 1 P at 1.52 Å"}, "lowest_mixture_of_other_formulas": [{"formula": "NaH2PO4", "space_group": "P2_1/c", "share_of_atoms": 0.571, "formation_energy_eV_per_atom": -1.922, "structure_is_from": "the Materials Project"}, {"formula": "H2O", "space_group": "Cmc2_1", "share_of_atoms": 0.429, "formation_energy_eV_per_atom": -1.045, "structure_is_from": "the Materials Project"}], "energy_above_that_mixture_meV_per_atom": 0}, "measured": ["Measured at an unlisted temperature: a = 6.606 Å, b = 7.275 Å and c = 11.384 Å (Bartl et al., Acta Crystallographica B 32, 987, 1976; COD 2107062). The relaxed volume is 3.2% smaller. In the measured cell, the relaxed fractional coordinates put every atom but H within 0.06 Å of its measured place, and every H within 0.26 Å. A measured place of H is often rough, above all where it was found with X-rays, which hardly see H and put it too near the atom that it is bonded to.", "Measured: density 1.9 g/cm³.", "Measured: density 1.91 g/cm³ (orthorhombic, 298 K).", "Measured: density 1.915 g/cm³ (orthorhombic).", "Measured: formation enthalpy -2128 kJ/mol for NaH2PO4(H2O)2 (298 K).", "Measured: formation enthalpy -2128.4 kJ/mol for NaH2PO4(H2O)2 (298 K).", "Measured: volume 9.77 Å³/atom (diffraction)."], "structure": {"cell": {"a": 6.548, "b": 7.183, "c": 11.259}, "sites": [["Na", "4a", 0.2175, 0.1091, 0.4216], ["H", "4a", 0.0143, 0.4347, 0.3766], ["H", "4a", 0.0159, 0.0959, 0.6518], ["H", "4a", 0.0936, 0.4713, 0.5039], ["H", "4a", 0.1244, 0.6495, 0.2556], ["H", "4a", 0.1427, 0.4709, 0.1802], ["H", "4a", 0.2252, 0.2654, 0.9669], ["P", "4a", 0.0419, 0.7839, 0.6517], ["O", "4a", 0.0236, 0.3785, 0.4554], ["O", "4a", 0.0452, 0.5453, 0.2264], ["O", "4a", 0.0528, 0.7741, 0.7847], ["O", "4a", 0.0687, 0.9872, 0.6022], ["O", "4a", 0.1823, 0.2204, 0.8846], ["O", "4a", 0.1977, 0.6653, 0.5861]], "relaxed_in": "r²SCAN", "before_relaxation": {"source": "a measured one from the Crystallography Open Database", "space_group": "P2_12_12_1", "cell": {"a": 6.606, "b": 7.275, "c": 11.384}, "sites": [["Na", "4a", 0.2197, 0.1072, 0.4204], ["H", "4a", 0.005, 0.425, 0.39], ["H", "4a", 0.03, 0.075, 0.645], ["H", "4a", 0.095, 0.5, 0.5], ["H", "4a", 0.105, 0.655, 0.25], ["H", "4a", 0.155, 0.5, 0.19], ["H", "4a", 0.215, 0.25, 0.965], ["P", "4a", 0.044, 0.7865, 0.6508], ["O", "4a", 0.0268, 0.3771, 0.457], ["O", "4a", 0.0454, 0.5453, 0.2229], ["O", "4a", 0.0548, 0.7739, 0.7819], ["O", "4a", 0.0716, 0.989, 0.6038], ["O", "4a", 0.1756, 0.2235, 0.8858], ["O", "4a", 0.1988, 0.6709, 0.5853]]}}, "notes_on_the_results": {"notes": ["DFT reaches this structure both by itself and after a learned potential has taken the relaxation's first steps. No distortion of lower symmetry was looked for, except any that an order of spins or orbitals brings, so the crystal may be unstable against one.", "Through its 6 O, Na shares corners with 2 Na (Na–O–Na 125°) and 3 P. Through its 4 O, P shares corners with 3 Na.", "The relaxed crystal is itself among the listed phases, one from the Materials Project, and the Materials Project or the COD lists a sample in its space group.", "No moments survive from a start with parallel spins.", "The band gap is direct, at Γ."]}, "run_times": {"relaxation_and_ground_state": ["The learned potential PET-MAD, first guess at the structure, which DFT may not use (56 atoms): 25 s on 4 vCPUs (AMD EPYC).", "r²SCAN single point, 3 runs (56 atoms): from 18 s (18 k-points, spin-polarised) to 23 s (72 k-points) on 16 vCPUs (AMD EPYC), summing to 63 s.", "r²SCAN relaxation, 2 runs (56 atoms, 18 k-points): 20 s (8 steps) and 21 s (7 steps) on 16 vCPUs (AMD EPYC).", "r²SCAN single point with band energies, 2 runs (56 atoms, 18 k-points): 18 s (bands at 4 k-points) and 39 s (bands at 58 k-points) on 16 vCPUs (AMD EPYC).", "Together these used 45 vCPU-minutes."]}}